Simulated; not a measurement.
{"formula": "CuFe2O4", "space_group": "P4_122", "property": "relaxed structure and formation energy", "method": {"name": "r²SCAN+U (U = 2.5 eV on Fe)", "program": "dft", "known_error": "On oxides and halides with a U in our tests, it missed measured formation enthalpies by 0.03 eV per atom and volumes by 1% on average. Its competing phases and elements may have used any of our builds. Put on one zero, their energies agreed within 0.13 meV per atom in nine of ten, but about one magnetic run in fifty ended in another state."}, "notes": ["A learned potential took the relaxation's first steps, and DFT finished it. No distortion of lower symmetry was looked for, except any that an order of spins or orbitals brings, so the crystal may be unstable against one.", "The hull is built from a list of measured and predicted phases of these elements, in the same method. Most of those were relaxed by a learned potential and then loosely by DFT, which in a few left the potential's cell as it was.", "The energies of the metals with a U, and of O₂, F₂ and Cl₂, each have a shift that is fitted to measured formation enthalpies.", "A label such as Fe1 counts that element's sites, in the structure's order.", "The formation energy is relative to fcc Cu, Fe's fitted energy and O₂'s fitted energy.", "r²SCAN binds monovalent Cu in oxides too weakly against divalent Cu and the metal, by about 0.1 eV for each Cu atom in our test against measurement. So it makes Cu₂O unstable against CuO and Cu, though the real one is stable.", "r²SCAN+U can choose the wrong magnetic order, or give one to a crystal that really has none."], "caution": "Some of these results are doubtful; see the notes after them.", "structure": {"cell": {"a": 5.801, "c": 8.786}, "sites": [["Cu", "4a", 0, 0.2474, 0], ["Fe", "4b", 0.5, 0.2425, 0], ["Fe", "4c", 0.251, 0.251, 0.375], ["O", "8d", 0.0183, 0.2512, 0.7399], ["O", "8d", 0.2523, 0.4869, 0.9906]], "relaxed_in": "r²SCAN+U (U = 2.5 eV on Fe)", "before_relaxation": {"source": "a calculated one from the Open Quantum Materials Database", "space_group": "P4_122", "cell": {"a": 5.862, "c": 8.554}, "sites": [["Cu", "4a", 0, 0.2434, 0], ["Fe", "4b", 0.5, 0.2406, 0], ["Fe", "4c", 0.2523, 0.2523, 0.375], ["O", "8d", 0.0182, 0.2494, 0.7408], ["O", "8d", 0.2506, 0.4812, 0.9914]]}}, "values": {"formation_energy_eV_per_atom": -1.414, "energy_above_hull_meV_per_atom": 43, "band_gap_eV": 0.58, "gap_is_direct": true, "least_direct_gap_eV": 0.58, "density_g_per_cm3": 5.37, "volume_Å3_per_atom": 10.56, "magnetic_order": "ferrimagnetic", "kind_of_order_is_decided_in_this_method": true, "net_moment_μB_per_formula_unit": 1.0, "dimensions_of_bonding": 3, "is_polar": false, "nearest_neighbours_Å": {"Fe–O": 1.86, "Cu–O": 1.97}, "neighbours": {"Cu": "6 O (2 at 1.97, 2 at 2.02 and 2 at 2.29 Å) [CuO₆ octahedron, uneven bonds, angles 85 to 95°]", "Fe1": "6 O (2 at 1.95, 2 at 2.02 and 2 at 2.12 Å) [FeO₆ octahedron, angles 85 to 96°]", "Fe2": "4 O (2 at 1.86 and 2 at 1.93 Å) [FeO₄ tetrahedron]", "O1": "2 Fe at 1.86 and 1.95 Å and 2 Cu at 1.97 and 2.29 Å", "O2": "3 Fe (1 at 1.93, 1 at 2.02 and 1 at 2.12 Å) and 1 Cu at 2.02 Å"}, "shortest_distances_of_other_pairs_Å": {"Cu–Fe": 2.9, "Cu–Cu": 2.99, "Fe–Fe": 3.05}, "lowest_mixture_of_other_formulas": [{"formula": "Fe2O3", "space_group": "R-3c", "share_of_atoms": 0.714, "formation_energy_eV_per_atom": -1.703, "structure_is_from": "the Materials Project"}, {"formula": "CuO", "space_group": "C2/c", "share_of_atoms": 0.286, "formation_energy_eV_per_atom": -0.845, "structure_is_from": "the Materials Project"}], "energy_above_that_mixture_meV_per_atom": 43}, "measured": ["Measured on CuFe2O4 (spinel, I41/amd): density 5.35 g/cm³ (slow-cooled).", "Measured on CuFe2O4 (phase not stated): density 5.42 g/cm³ (X-ray density).", "Measured on CuFe2O4 (spinel): density 5.35 g/cm³ (X-ray density).", "Measured on CuFe2O4 (phase not stated): formation enthalpy -231.35 kcal/mol, or -1.4332 eV/atom (298 K).", "Measured on CuFe2O4 (phase not stated): formation enthalpy -1.4291 eV/atom (single crystal, 298 K).", "Measured on CuFe2O4 (α): formation enthalpy -967.97 kJ/mol (298 K).", "Measured on CuFe2O4 (spinel): saturation moment per atom 0.186 μB.", "Measured on CuFe2O4 (inverse spinel, Fd-3m): saturation moment per atom 0.186 μB.", "Measured on CuFe2O4 (spinel, Fd-3m): saturation moment per atom 0.186 μB (from saturation magnetisation)."], "notes_on_the_results": {"notes": ["Through its 6 O, Cu shares edges with 2 Cu and 4 Fe, and corners with 6 Fe. Through its 6 O, Fe1 shares edges with 4 Cu and 2 Fe, and corners with 6 Fe (Fe–O–Fe 122 to 126°). Through its 4 O, Fe2 shares corners with 6 Cu and 6 Fe (Fe–O–Fe 122 to 126°).", "Another structure of this formula, one from the Materials Project in space group I4_1/amd, lies 60 meV per atom above the crystal.", "Occupations of the d shells' natural orbitals, out of 1 for each spin, with U = 2.5 eV on Fe: Fe1, majority 1.00 × 3, 0.99, 0.98 and minority 0.28, 0.25, 0.11, 0.09 × 2; Fe2, majority 0.99 × 5 and minority 0.23, 0.21, 0.20, 0.14, 0.13.", "The band gap is direct, at M. Both edges of the gap belong to the minority spin.", "The crystal has moments on Cu, which has no U, and in our tests on such compounds the gap in r²SCAN+U was typically a third of HSE06's."]}, "run_times": {"relaxation_and_ground_state": ["The learned potential PET-OMat, first guess at the structure, which DFT may not use (28 atoms): 16 s on 4 vCPUs (AMD EPYC).", "r²SCAN+U single point, 7 runs (28 atoms): from 24 s (64 k-points, light settings) to 53 s (36 k-points, spin-polarised) on 4 vCPUs (Intel Xeon), summing to 4.6 min.", "r²SCAN+U single point, 61 runs (spin-polarised): from 12 s (28 atoms, 64 k-points, light settings) to 78 s (28 atoms, 256 k-points) on 16 vCPUs, summing to 27 min.", "r²SCAN+U search for the lowest filling of the orbitals (28 atoms, 8 k-points, spin-polarised, light settings): 2.0 min on 4 vCPUs (Intel Xeon).", "r²SCAN+U relaxation, 3 runs (28 atoms, 64 k-points, spin-polarised): from 17 s to 83 s (both of those: 6 steps) on 16 vCPUs, summing to 2.5 min.", "r²SCAN+U single point (28 atoms, 36 k-points, spin-polarised): 2.4 min on 4 vCPUs (Intel Xeon).", "r²SCAN+U single point with band energies, 2 runs (28 atoms, 150 k-points, spin-polarised): 15 s (bands at 3 k-points) and 77 s (bands at 66 k-points) on 16 vCPUs.", "Together these used 8.8 vCPU-hours."]}}